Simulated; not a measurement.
{"formula": "RhPt4B3", "space_group": "Cc", "property": "relaxed structure and formation energy", "method": {"name": "r²SCAN", "program": "our DFT code", "known_error": "On alloys and other crystals with few anions or none in our tests, it missed measured formation enthalpies by 0.05 eV per atom and volumes by 1.5% on average. Its competing phases and elements may have used any of our builds. Put on one zero, their energies agreed within 0.13 meV per atom in nine of ten, but about one magnetic run in fifty ended in another state."}, "notes": ["A learned potential took the relaxation's first steps, and DFT finished it. No distortion of lower symmetry was looked for, except any that an order of spins or orbitals brings, so the crystal may be unstable against one.", "The values with spin–orbit coupling rest on a further run, with no atom moved. All the others leave it out. In our tests on six compounds, our DFT code and VASP differed by 0.01 eV per atom on average in the coupling's effect on the formation energy.", "The hull is built from a list of measured and predicted phases of these elements, in the same method. Most of those were relaxed by a learned potential and then loosely by DFT, which in a few left the potential's cell as it was.", "In our tests the cohesive energies of 22 transition metals missed by 0.4 eV per atom on average, and a compound carries its elements' errors in proportion.", "The states at the Fermi level are averaged over about 0.1 eV.", "A label such as Pt1 counts that element's sites, in the structure's order.", "The formation energy is relative to fcc Rh, fcc Pt and α-rhombohedral B.", "Our list of phases has no other structure of this formula, so none was compared."], "structure": {"cell": {"a": 9.156, "b": 5.714, "c": 7.769, "beta": 101.35}, "sites": [["Rh", "4a", 0, 0.1684, 0], ["Pt", "4a", 0.0892, 0.3322, 0.6893], ["Pt", "4a", 0.1894, 0.1777, 0.3889], ["Pt", "4a", 0.2925, 0.335, 0.0904], ["Pt", "4a", 0.3848, 0.1628, 0.7853], ["B", "4a", 0.0722, 0.4964, 0.9398], ["B", "4a", 0.1891, 0.0006, 0.1382], ["B", "4a", 0.3223, 0.495, 0.3415]], "relaxed_in": "r²SCAN", "before_relaxation": {"source": "a calculated one from the Alexandria database", "space_group": "Cc", "cell": {"a": 9.363, "b": 5.706, "c": 7.83, "beta": 103.29}, "sites": [["Rh", "4a", 0, 0.1708, 0], ["Pt", "4a", 0.0883, 0.3329, 0.6865], ["Pt", "4a", 0.1897, 0.1735, 0.39], ["Pt", "4a", 0.2948, 0.3349, 0.0963], ["Pt", "4a", 0.3857, 0.1657, 0.7876], ["B", "4a", 0.0777, 0.4954, 0.9365], ["B", "4a", 0.1898, 0.0008, 0.1393], ["B", "4a", 0.3152, 0.4965, 0.3484]]}}, "values": {"formation_energy_eV_per_atom": -0.256, "energy_above_hull_meV_per_atom": 66, "cohesive_energy_eV_per_atom": 6.1, "band_gap_eV": 0.0, "states_at_fermi_level_per_eV_per_atom": 0.3, "unenhanced_sommerfeld_coefficient_mJ_per_K2_per_mol_of_atoms": 0.7, "density_g_per_cm3": 15.26, "volume_Å3_per_atom": 12.45, "magnetic_order": "none", "formation_energy_with_spin_orbit_eV_per_atom": -0.227, "band_gap_with_spin_orbit_eV": 0.0, "states_at_fermi_level_with_spin_orbit_per_eV_per_atom": 0.31, "dimensions_of_bonding": 3, "is_polar": true, "nearest_neighbours_Å": {"Rh–B": 2.06, "Pt–B": 2.11}, "neighbours": {"Rh": "3 B (1 at 2.06, 1 at 2.07 and 1 at 2.08 Å) and 6 Pt at 2.80 to 2.94 Å", "Pt1": "4 B at 2.15 to 2.44 Å, 5 Pt at 2.81 to 2.87 Å and 1 Rh at 2.85 Å", "Pt2 and Pt3": "4 B at 2.12 to 2.31 Å, 4 Pt at 2.81 to 2.89 Å and 2 Rh at 2.80 to 2.94 Å", "Pt4": "3 B (1 at 2.11, 1 at 2.12 and 1 at 2.14 Å), 1 Rh at 2.81 Å and 5 Pt at 2.83 to 2.89 Å", "B1, B2 and B3": "1 Rh at 2.06 to 2.08 Å and 5 Pt at 2.11 to 2.44 Å"}, "lowest_mixture_of_other_formulas": [{"formula": "Pt2B", "space_group": "Pnnm", "share_of_atoms": 0.75, "formation_energy_eV_per_atom": -0.285, "structure_is_by_analogy": true}, {"formula": "RhB", "space_group": "P6_3/mmc", "share_of_atoms": 0.25, "formation_energy_eV_per_atom": -0.435, "structure_is_from": "the Materials Project"}], "energy_above_that_mixture_meV_per_atom": 66}, "notes_on_the_results": {"notes": ["No lower state came from starting with parallel or opposed spins.", "Its electrons could fill whole bands, but these overlap the next by at least 0.94 eV."]}, "run_times": {"relaxation_and_ground_state": ["The learned potential PET-MAD, first guess at the structure, which DFT may not use (16 atoms): 16 s on 4 vCPUs (AMD EPYC).", "Our DFT code, r²SCAN single point, 2 runs (16 atoms): 38 s (48 k-points, spin-polarised) and 38 s (180 k-points, light settings) on 4 vCPUs (Intel Xeon).", "Our DFT code, r²SCAN single point, 10 runs: from 15 s (16 atoms, 216 k-points, light settings) to 1.7 min (32 atoms, 108 k-points, spin-polarised, light settings) on 16 vCPUs, summing to 7.0 min.", "Our DFT code, r²SCAN relaxation, 2 runs (16 atoms): 24 s (196 k-points, 7 steps) and 62 s (486 k-points, 4 steps) on 16 vCPUs (Intel Xeon).", "Our DFT code, r²SCAN single point with band energies (16 atoms, 240 k-points, bands at 297 k-points): 41 s on 16 vCPUs (Intel Xeon).", "Our DFT code, r²SCAN single point with density of states (16 atoms, 108 k-points, 864-point k-mesh for the density of states): 31 s on 16 vCPUs (Intel Xeon).", "Our DFT code, r²SCAN+SOC single point with density of states (16 atoms, 108 k-points, 864-point k-mesh for the density of states): 1.9 min on 16 vCPUs (Intel Xeon).", "Together these used 3.2 vCPU-hours."]}}